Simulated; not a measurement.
{"material": "amorphous SiO₂/largely crystalline HfO₂ with an oxide layer of 50% La and 50% Zr, at 3.6×10¹⁴ cations/cm²", "family": "thinner and thicker dipole layers between amorphous silica and largely crystalline hafnia", "design": {"dopant": "La", "codopant": "Zr", "share": 50, "cations": 4}, "added_cations_1e14_per_cm2": {"La": 1.81, "Zr": 1.81}, "method": "Learned potentials made this structure. NEP89 quenched the two films, and PET-MAD relaxed them, and then, with every mass set to 25 u, melted the middle of the stack at 5000 K, held it at 3200 K for 4.5 ps, cooled it to 1400 K in 9 ps and then to 100 K, and relaxed it. r²SCAN at 500 eV (PAW, Γ point, dipole correction) then relaxed it for up to 12 steps, towards 0.12 eV/Å. Atoms tagged 0 stayed where the potentials put them, and those tagged 2 moved as one body. The undoped stacks' and crystalline oxides' values were calculated beforehand in the DFT code, with the same PAW files. A threshold shift is the vacuum step of a blank, which is the same stack with a layer of HfO₂, less this stack's. The blank's layer has as many cations as this one. What HSE06 adds to the blank is taken from a blank with eight. No cell was tested for whether bonds still join the silica to the hafnia.", "check_against_measurements": "At this dose the method failed its check. With La, Al and Y, mean shifts from the blank were 0.165 V off, where predicting no shift gives 0.166, though the three came out in the measured order. From the stack with no layer, which wasn't the check's zero, they were 0.05 V off. The measured values were interpolated or scaled from other doses, and the other elements and quantities are unchecked at this one. Measured with La alone, in other stacks: −55 mV for each 10¹⁴/cm² (Suarez-Segovia et al., IEEE Electron Device Letters), and −0.35 V from a cap of unknown dose (Sato et al., VLSI Symposium 2008). No measured shift was compared for Zr.", "limits": "There is no silicon channel, gate metal or fixed charge, and the layer was put at the interface by hand. The potentials have no explicit long-range electrostatics. PET-MAD's energies favour large dipoles more than r²SCAN's do, so it probably exaggerates differences between layers. The slab's free faces can set its gap. The melt's height is fixed by an assumed volume for each oxide, which the added thickness mostly repeats.", "note": "This is one small glass. Its step scatters from glass to glass by 0.6 to 1.2 V, depending on the layer, so only the mean of many is a prediction. A state's shares are as the DFT code divides it among the atoms, and another division would give other shares.", "zero_of_the_shifts": "The blank only adds HfO₂ to HfO₂, which should shift nothing, yet its vacuum step lies 0.21 ± 0.05 V from that of the stack with no layer, for an unknown cause. So the zero of these shifts is unsure by about that much, and those from the blank were mostly more negative than the measured ones.", "threshold_shift_of_all_cells_V": {"mean": -0.257, "standard_error": 0.071, "cells": 127, "mean_from_the_stack_with_no_layer": -0.046}, "r2SCAN": {"vacuum_step_hafnia_less_silica_eV": -0.198, "slab_gap_eV": 4.049, "highest_filled_state_shares": {"Si": 0.0, "O": 0.95, "Hf": 0.05, "Zr": 0.0, "La": 0.0}, "lowest_empty_state_shares": {"Si": 0.01, "O": 0.31, "Hf": 0.14, "Zr": 0.4, "La": 0.14}, "threshold_shift_V": -1.38, "largest_force_left_eV_per_angstrom": 0.236, "dopants": {"La": {"effective_coordination_number": 5.53, "oxygen_bond_angstrom": 2.451, "share_of_its_oxygens_on_Si": 0.71, "share_of_its_oxygens_on_Hf": 0.5}, "Zr": {"effective_coordination_number": 5.52, "oxygen_bond_angstrom": 2.13, "share_of_its_oxygens_on_Si": 0.62, "share_of_its_oxygens_on_Hf": 0.54}}, "Si_O_Si_bridges": 39, "oxygens_on_one_Si": 18, "O_O_bonds": 0}, "structure_from_the_learned_potentials": {"cell_angstrom": [10.5, 10.5, 28.0], "elements": "Si O O O O Si O Si O O O O O O O O Si O O O O Si Si O Si Si Si Si O O O O O O O O O Si O O O Si Si O O O Si O Si Si Si Si O O Si O O O O O O O Si Si O O Si Si O Si O O O O O O O Hf O O O O O O Hf Hf Hf Hf Hf Hf Hf O O Hf Hf Hf Hf Hf Hf Hf Hf Hf Hf O O O O O Hf O O O Hf O O Hf O O O O O O O O O O O O O Hf O O Hf O O O O O Hf O O O O O O O O O Zr La O Zr O O La", "tags": "00000110011001011111111110001000100000011011111001110100100101001111111022111212111212111222212111111221221221112122111222122212221122221112211211111111111", "positions_angstrom": [[9.438, 1.567, 7.363], [3.667, 6.087, 7.522], [10.252, 8.343, 5.742], [7.912, 2.169, 7.516], [0.241, 3.894, 8.644], [9.93, 10.306, 12.512], [8.932, 1.898, 15.57], [0.986, 3.529, 7.27], [6.335, 0.138, 7.277], [5.84, 4.38, 11.314], [7.051, 10.494, 10.533], [3.45, 8.221, 9.045], [4.907, 9.695, 5.385], [1.578, 2.454, 10.542], [9.073, 8.654, 8.242], [0.968, 5.157, 10.584], [0.664, 7.708, 12.079], [4.668, 3.746, 13.696], [0.045, 7.98, 10.562], [3.542, 2.359, 17.198], [3.953, 7.849, 17.292], [7.333, 9.166, 11.401], [4.491, 1.236, 16.479], [2.245, 7.637, 11.894], [10.088, 4.902, 9.737], [6.342, 1.71, 7.632], [2.511, 9.424, 8.455], [1.383, 8.343, 5.946], [1.113, 1.623, 15.558], [2.467, 2.821, 7.393], [5.47, 8.047, 7.326], [5.261, 2.635, 6.816], [5.568, 1.82, 11.839], [9.355, 0.16, 6.582], [1.267, 4.969, 6.596], [10.402, 2.577, 6.507], [9.43, 6.233, 8.982], [3.481, 10.419, 5.797], [10.253, 1.352, 8.757], [1.812, 10.384, 9.554], [5.245, 6.378, 9.528], [2.72, 5.62, 6.276], [4.669, 5.345, 10.675], [8.969, 4.412, 10.764], [5.828, 1.83, 9.183], [6.015, 8.498, 12.011], [2.062, 4.004, 10.957], [7.583, 8.795, 5.997], [6.082, 9.27, 6.462], [5.671, 0.879, 10.483], [3.86, 9.487, 14.606], [9.313, 7.734, 9.541], [2.229, 6.995, 5.512], [10.325, 0.481, 11.116], [9.071, 9.065, 6.653], [2.196, 9.582, 5.227], [2.433, 4.27, 12.494], [1.453, 8.596, 7.552], [3.56, 4.339, 5.609], [8.02, 7.941, 10.546], [3.37, 10.364, 7.437], [0.38, 9.088, 12.91], [4.518, 7.212, 8.334], [3.714, 2.834, 6.296], [10.454, 3.557, 14.143], [4.337, 6.342, 11.923], [10.326, 2.065, 14.722], [5.748, 3.251, 12.566], [3.622, 9.83, 13.049], [0.786, 1.112, 9.984], [4.471, 10.305, 10.452], [3.457, 1.497, 5.366], [0.315, 9.836, 20.747], [3.82, 2.062, 20.955], [2.313, 5.689, 18.074], [0.889, 8.645, 16.794], [6.521, 6.102, 17.258], [7.318, 0.589, 22.335], [5.625, 8.602, 19.163], [7.314, 9.835, 20.748], [2.013, 5.792, 14.856], [4.523, 4.584, 16.491], [0.09, 3.432, 17.22], [5.566, 6.996, 22.766], [7.43, 4.94, 18.662], [3.818, 0.588, 22.334], [8.844, 2.258, 17.573], [7.314, 9.498, 18.527], [2.069, 7.107, 16.52], [2.066, 8.427, 21.231], [9.067, 3.18, 21.251], [9.065, 4.554, 22.72], [2.068, 1.739, 22.771], [10.354, 5.418, 14.745], [5.567, 8.426, 21.231], [0.478, 9.505, 18.51], [1.522, 1.908, 17.486], [3.557, 5.459, 13.659], [5.601, 7.485, 16.172], [3.792, 4.184, 18.319], [3.778, 9.393, 18.649], [7.316, 5.846, 22.345], [3.816, 5.846, 22.345], [5.725, 1.912, 15.659], [9.066, 6.995, 22.766], [5.565, 9.8, 22.698], [0.22, 6.029, 16.617], [2.064, 4.554, 22.72], [5.568, 3.178, 21.252], [5.456, 6.137, 14.612], [8.364, 5.503, 14.639], [2.055, 8.368, 19.172], [0.316, 5.845, 22.344], [5.462, 9.198, 14.859], [3.814, 4.586, 20.766], [0.317, 0.589, 22.334], [10.308, 0.884, 18.057], [7.514, 3.74, 16.989], [9.957, 0.94, 13.611], [0.315, 4.587, 20.764], [5.566, 4.554, 22.719], [7.317, 4.588, 20.765], [9.096, 8.807, 19.042], [0.317, 2.064, 20.955], [9.069, 9.799, 22.699], [2.065, 6.995, 22.764], [2.249, 0.235, 18.345], [3.817, 7.31, 20.949], [0.316, 7.309, 20.947], [9.067, 8.425, 21.231], [3.171, 8.052, 14.923], [9.134, 5.92, 18.794], [2.068, 3.178, 21.251], [9.068, 1.738, 22.773], [7.316, 7.309, 20.948], [7.318, 2.064, 20.956], [4.99, 0.187, 17.624], [5.586, 3.776, 19.098], [0.337, 4.968, 18.488], [5.569, 1.738, 22.773], [2.068, 9.801, 22.699], [1.997, 3.298, 19.035], [7.177, 8.726, 16.67], [3.812, 9.834, 20.746], [7.082, 3.507, 13.435], [7.598, 0.708, 17.617], [3.461, 4.407, 10.144], [10.363, 6.54, 12.932], [6.236, 4.313, 15.488], [7.302, 0.16, 15.214], [3.533, 0.301, 15.514], [4.009, 8.659, 11.565], [8.908, 3.393, 19.193], [8.377, 9.691, 12.575], [7.95, 5.576, 12.398]]}, "structure_after_r2SCAN": {"cell_angstrom": [10.5, 10.5, 28.0], "elements": "Si O O O O Si O Si O O O O O O O O Si O O O O Si Si O Si Si Si Si O O O O O O O O O Si O O O Si Si O O O Si O Si Si Si Si O O Si O O O O O O O Si Si O O Si Si O Si O O O O O O O Hf O O O O O O Hf Hf Hf Hf Hf Hf Hf O O Hf Hf Hf Hf Hf Hf Hf Hf Hf Hf O O O O O Hf O O O Hf O O Hf O O O O O O O O O O O O O Hf O O Hf O O O O O Hf O O O O O O O O O Zr La O Zr O O La", "tags": "00000110011001011111111110001000100000011011111001110100100101001111111022111212111212111222212111111221221221112122111222122212221122221112211211111111111", "positions_angstrom": [[9.438, 1.567, 7.363], [3.667, 6.087, 7.522], [10.252, 8.343, 5.742], [7.912, 2.169, 7.516], [0.241, 3.894, 8.644], [9.943, 10.24, 12.437], [9.006, 2.083, 15.351], [0.986, 3.529, 7.27], [6.335, 0.138, 7.277], [5.803, 4.324, 11.199], [7.081, 10.444, 10.457], [3.45, 8.221, 9.045], [4.907, 9.695, 5.385], [1.574, 2.443, 10.566], [9.073, 8.654, 8.242], [0.904, 5.096, 10.666], [0.661, 7.702, 12.017], [4.835, 3.69, 13.648], [0.02, 8.04, 10.527], [3.715, 2.509, 16.778], [4.046, 7.948, 17.051], [7.323, 9.112, 11.326], [4.662, 1.279, 16.219], [2.223, 7.614, 11.752], [10.063, 4.88, 9.746], [6.342, 1.71, 7.632], [2.511, 9.424, 8.455], [1.383, 8.343, 5.946], [1.207, 1.673, 15.242], [2.467, 2.821, 7.393], [5.47, 8.047, 7.326], [5.261, 2.635, 6.816], [5.631, 1.741, 11.804], [9.355, 0.16, 6.582], [1.267, 4.969, 6.596], [10.402, 2.577, 6.507], [9.43, 6.233, 8.982], [3.481, 10.419, 5.797], [10.253, 1.352, 8.757], [1.824, 10.395, 9.539], [5.214, 6.386, 9.544], [2.72, 5.62, 6.276], [4.612, 5.326, 10.676], [8.879, 4.424, 10.703], [5.826, 1.822, 9.172], [6.022, 8.425, 11.93], [2.062, 3.994, 11.022], [7.583, 8.795, 5.997], [6.082, 9.27, 6.462], [5.69, 0.822, 10.436], [4.029, 9.482, 14.402], [9.312, 7.724, 9.518], [2.229, 6.995, 5.512], [10.331, 0.449, 11.07], [9.071, 9.065, 6.653], [2.196, 9.582, 5.227], [2.563, 4.225, 12.523], [1.453, 8.596, 7.552], [3.56, 4.339, 5.609], [7.989, 7.874, 10.478], [3.37, 10.364, 7.437], [0.43, 9.073, 12.89], [4.518, 7.212, 8.334], [3.714, 2.834, 6.296], [10.528, 3.583, 13.819], [4.339, 6.294, 11.947], [10.383, 2.125, 14.47], [5.822, 3.207, 12.45], [3.602, 9.82, 12.894], [0.799, 1.118, 9.975], [4.51, 10.238, 10.372], [3.457, 1.497, 5.366], [0.424, 9.93, 20.456], [3.929, 2.157, 20.664], [2.334, 5.808, 17.874], [1.018, 8.747, 16.492], [6.526, 6.032, 16.904], [7.428, 0.684, 22.044], [5.726, 8.655, 18.894], [7.423, 9.93, 20.457], [1.942, 5.943, 14.603], [4.269, 5.03, 15.927], [0.207, 3.541, 16.889], [5.675, 7.091, 22.475], [7.483, 5.002, 18.378], [3.927, 0.683, 22.043], [8.974, 2.314, 17.33], [7.425, 9.511, 18.25], [2.148, 7.159, 16.308], [2.176, 8.522, 20.94], [9.176, 3.275, 20.96], [9.174, 4.649, 22.429], [2.177, 1.834, 22.48], [10.409, 5.401, 14.596], [5.676, 8.521, 20.94], [0.607, 9.621, 18.221], [1.68, 2.005, 17.156], [3.698, 5.401, 13.802], [5.645, 7.488, 15.852], [3.846, 4.352, 17.899], [3.905, 9.492, 18.37], [7.425, 5.941, 22.054], [3.925, 5.941, 22.054], [5.913, 1.852, 15.366], [9.175, 7.09, 22.475], [5.674, 9.895, 22.407], [0.254, 6.14, 16.421], [2.174, 4.649, 22.429], [5.677, 3.273, 20.961], [5.805, 6.165, 14.239], [8.37, 5.391, 14.563], [2.16, 8.485, 18.884], [0.425, 5.94, 22.053], [5.636, 9.276, 14.59], [3.924, 4.681, 20.475], [0.427, 0.684, 22.043], [10.48, 1.01, 17.783], [7.552, 3.723, 16.796], [9.845, 0.882, 13.533], [0.425, 4.682, 20.473], [5.675, 4.649, 22.428], [7.426, 4.683, 20.474], [9.236, 8.897, 18.753], [0.426, 2.159, 20.664], [9.179, 9.894, 22.408], [2.174, 7.09, 22.473], [2.387, 0.348, 18.032], [3.926, 7.405, 20.658], [0.425, 7.404, 20.656], [9.176, 8.52, 20.94], [3.546, 7.914, 14.685], [9.153, 6.029, 18.506], [2.178, 3.273, 20.96], [9.177, 1.833, 22.482], [7.425, 7.404, 20.657], [7.428, 2.159, 20.665], [5.151, 0.336, 17.453], [5.604, 3.949, 18.741], [0.344, 5.048, 18.245], [5.679, 1.834, 22.482], [2.177, 9.896, 22.408], [2.162, 3.382, 18.694], [7.234, 8.682, 16.438], [3.921, 9.929, 20.455], [7.214, 3.526, 13.216], [7.816, 0.697, 17.341], [3.382, 4.448, 10.102], [10.272, 6.57, 12.826], [6.524, 4.402, 15.17], [7.521, 0.162, 14.981], [3.668, 0.253, 15.361], [4.006, 8.565, 11.478], [9.08, 3.528, 18.903], [8.409, 9.582, 12.479], [7.864, 5.687, 12.272]]}, "run_times": ["melt and quench of 2 cells with the learned potential PET-MAD, 64 runs (155 atoms): 3,767 to 5,596 s each on 4 vCPUs (AMD EPYC, Intel Xeon).", "r²SCAN relaxation, 128 runs (155 atoms): 109 to 782 s each on 16 vCPUs (AMD EPYC, Intel Xeon).", "HSE06 single point, 3 runs (155 atoms): 532 to 714 s each on 16 vCPUs (AMD EPYC, Intel Xeon)."]}